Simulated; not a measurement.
{"formula": "K2NbI4Br2", "space_group": "C2/m", "property": "effective masses", "method": {"name": "r²SCAN+rVV10 without spin–orbit coupling or phonons, as the bare bands' conductivity masses, averaged over each edge's carriers at 300 K", "program": "The DFT code and BoltzTraP2 26.3.1", "known_error": "We have no test on magnets or on bands as narrow as its holes', whose masses depend strongly on the functional, and whose real carriers often hop as small polarons."}, "notes": ["A carrier's mass is the harmonic mean over directions.", "The distance to the next band is the least at one k-point, among the states within 0.1 eV of the edge.", "Spin–orbit coupling on its heavy atoms can change the masses markedly.", "The moments are held in their order, which a real crystal may have lost at 300 K. Another order, even of nearly the same energy, can halve or double a heavy mass.", "Values are capped at 50 mₑ. A heavier mass is only rough, and the interpolation's noise can make it far too light.", "The remaining notes are on the crystal's structure and ground state.", "Without a U, the gap in r²SCAN+rVV10 of a compound with moments on an open d shell can be several times too narrow.", "r²SCAN+rVV10 can choose the wrong magnetic order, or give one to a crystal that really has none."], "caution": "Some of these results are doubtful; see the notes after them.", "values": {"electron_mass_mₑ": 2.1, "electron_masses_by_direction_mₑ": {"along b": 1.2, "along a": 1.8, "normal to the ab plane": "over 50"}, "electron_density_of_states_mass_mₑ": 2.8, "effective_density_of_conduction_states_at_300_K_per_cm3": 1.2e+20, "distance_to_the_next_conduction_band_of_its_spin_eV": 0.08, "hole_mass_mₑ": 6.9, "hole_masses_by_direction_mₑ": {"along b": 4.6, "at 2° from the normal to the ab plane": 4.7, "at 2° from a": "over 50"}, "hole_density_of_states_mass_mₑ": 9.3, "effective_density_of_valence_states_at_300_K_per_cm3": 7.1e+20, "distance_to_the_next_valence_band_of_its_spin_eV": 0.63}, "structure": {"cell": {"a": 10.02, "b": 11.698, "c": 7.48, "beta": 131.76}, "sites": [["K", "4g", 0, 0.2259, 0], ["Nb", "2c", 0, 0, 0.5], ["I", "4h", 0, 0.2427, 0.5], ["I", "4i", 0.3005, 0, 0.9934], ["Br", "4i", 0.2019, 0, 0.407]], "relaxed_in": "r²SCAN+rVV10", "starting_structure": "a calculated one, made by putting other elements into a structure from the Materials Project or the Crystallography Open Database and relaxing it with the learned potential PET-OMat"}, "ground_state": {"method": "r²SCAN+rVV10", "program": "dft", "energy_above_hull_meV_per_atom": 3, "magnetic_order": "antiferromagnetic"}, "notes_on_the_results": {"notes": ["Electrons: 1.18 mₑ along b, 1.81 along a and over 160 normal to the ab plane, with a harmonic mean of 2.14. Their density-of-states mass, with all bands and valleys, is 2.77 mₑ. At the edge's own wavevector, the next band of its spin lies 0.17 eV higher. Among the states within 0.1 eV of the edge, that vertical distance falls to about 0.08 eV.", "Holes: 4.58 mₑ along b, 4.68 at 2° from the normal to the ab plane and 180 at 2° from a, with a harmonic mean of 6.85. Their density-of-states mass, with all bands and valleys, is 9.27 mₑ. At the edge's own wavevector, the next band of its spin lies 1.14 eV lower. Among the states within 0.1 eV of the edge, that vertical distance falls to about 0.63 eV.", "The gap of these bands, 0.50 eV, is well under HSE06's, 1.46, so their edges may be other states than the real ones, or have other shapes.", "The magnetic cell is twice as large as the crystal's primitive cell. That folds the bands, so the next band can be the same one, brought from another wavevector."]}, "run_times": {"this_property": ["r²SCAN+rVV10 single point with band energies, 5 runs (18 atoms, 64 k-points, spin-polarised): from 23 s (bands at 32 k-points) to 3.8 min (bands at 320 k-points) on 16 vCPUs, summing to 9.6 min.", "BoltzTraP2, band interpolation and Boltzmann transport (18 atoms, 8 bands, 223 irreducible k-points): 4 s on 4 vCPUs (AMD EPYC).", "Together these used 2.6 vCPU-hours."]}}